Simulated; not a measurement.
{"material": "ZnO with Ca on 25% of the cation sites, stress-free", "series": ["ZnO with 12 X on cation sites, in a cell of 48 formula units, stress-free: the element X changes", "ZnO with n Ca on cation sites, in a cell of 48 formula units, stress-free: the number n changes"], "method": "Plane-wave PAW DFT in our DFT code, with static nuclei, in a neutral periodic cell of 48 formula units, Zn36Ca12O48. Structures were searched with the learned potential PET-MAD, which also proposed the steps, and relaxed on r²SCAN+rVV10's forces at the k-point (¼, ¼, ¼). Values in r²SCAN, PBEsol and LDA are each relaxed again in that functional, on its own lattice, and HSE06's are single points on the r²SCAN+rVV10 structures. Energies, gaps and charges are taken on four k-points that include Γ, after a search for lower electronic states, which also tries spin in the main method, and in the others if the gap is narrow. A gap is between the last filled and the first empty level there, a defect's included. The smooth cutoff is centred at 570 eV, or 510 eV in HSE06. The cell's size and c/a are free, and it keeps its hexagonal or cubic shape. The cations are in one fixed quasi-random arrangement. Coordinations are Hoppe's effective ones, with their weighted bond lengths. The layered structure is the wurtzite's own cell, relaxed with each column's mean buckling held at zero, so it needn't be a minimum. Rock salt and zinc blende have a quasi-random arrangement of their own. Two cells' levels are lined up by the mean electrostatic potential at their O atoms. There is no vibrational, surface or interface energy.", "known_errors": ["The checks against measurements give mean differences, for r²SCAN+rVV10 unless another method is named. Our marks were set beforehand. A value's is in brackets, and changes between compositions or stresses have to be within 50% of their size, with 80% going the right way.", "The lattice constant a, against AlScN and GaScN films: 0.8% off on 13 values (mark 1%); the changes are 31% off; 9 of 9 go the right way. This met our marks.", "The ratio c/a, against AlScN, AlBN, GaScN and ZnMgO films: 0.9% off on 20 values (mark 1.5%); the changes are 33% off; 12 of 12 go the right way. This met our marks.", "The HSE06 gap, against AlScN, AlBN, AlYN and ZnMgO films: 12% off on 13 values (mark 10%); the changes are 39% off; 7 of 8 go the right way. This missed our marks.", "The dopant's share past which rock salt is lower than wurtzite, against where it first appears in films: 33% off on 4 values (mark 25%). This missed our marks. It's 49% against 35 to 40% in AlScN, 37% against 58% in ZnMgO, and 19% against 30% in AlCrN.", "Other dopants weren't checked, nor the effects of vacancies or strain.", "VASP's r²SCAN+rVV10 differs by 1% on 7 energies (of 339 meV per formula unit on average).", "In undoped crystals, on 33 energies (of 350 meV per formula unit on average), the differences from the RPA are 3% for r²SCAN+rVV10, 5% for r²SCAN, 9% for PBEsol, 6% for LDA and 4% for HSE06.", "A doped cell's stress-free phases are searched twice, the second time harder. So a lower form may remain.", "Another quasi-random arrangement of the dopants changed 36 energies between phases by 5% on average, and 27 meV per formula unit at most."], "energy_over_the_wurtzite_phase_meV_per_formula_unit": {"layered hexagonal (held flat)": {"r²SCAN+rVV10": 70.9, "r²SCAN": 80.6, "PBEsol": 79.2, "LDA": 76.2, "HSE06": 90.8, "methods_agree_on_the_sign": "yes"}, "rock salt": {"r²SCAN+rVV10": 43.3, "r²SCAN": 94.4, "PBEsol": 103.1, "LDA": 80.4, "HSE06": 150.9, "methods_agree_on_the_sign": "yes"}, "zinc blende": {"r²SCAN+rVV10": 47.5, "r²SCAN": 46.9, "PBEsol": 40.2, "LDA": 41.1, "HSE06": 49.3, "methods_agree_on_the_sign": "yes"}}, "lowest_of_these": {"r²SCAN+rVV10": "wurtzite", "r²SCAN": "wurtzite", "PBEsol": "wurtzite", "LDA": "wurtzite", "HSE06": "wurtzite"}, "changes": {"from": "ZnO, stress-free", "the layered hexagonal (held flat) phase's energy over the wurtzite phase's, in meV per formula unit": {"r²SCAN+rVV10": -36.7, "r²SCAN": -38.2, "PBEsol": -42.5, "LDA": -48.2, "HSE06": -40.4, "methods_agree_on_the_sign": "yes"}, "the rock salt phase's energy over the wurtzite phase's, in meV per formula unit": {"r²SCAN+rVV10": -108.4, "r²SCAN": -111.5, "PBEsol": -121.1, "LDA": -136.3, "HSE06": -112.5, "methods_agree_on_the_sign": "yes"}, "the zinc blende phase's energy over the wurtzite phase's, in meV per formula unit": {"r²SCAN+rVV10": 30.1, "r²SCAN": 28.9, "PBEsol": 26.2, "LDA": 27.9, "HSE06": 26.4, "methods_agree_on_the_sign": "yes"}, "the wurtzite phase's gap, in eV": {"r²SCAN+rVV10": 0.67, "r²SCAN": 0.66, "PBEsol": 0.71, "LDA": 0.71, "HSE06": 0.58, "methods_agree_on_the_sign": "yes"}, "the wurtzite phase's last filled and first empty levels, in eV": {"HSE06": [-0.57, 0.02]}}, "phases": {"wurtzite": {"search": "PET-MAD relaxed 51 starts, of which 51 kept this phase, and r²SCAN+rVV10 refined 2.", "r²SCAN+rVV10": {"a_A": 3.37, "c_A": 5.2, "c_over_a": 1.543, "mean_u": 0.3942, "least_and_most_buckling_of_a_column_A": [0.26, 0.65], "volume_per_cation_site_A3": 25.58, "by_element": {"Zn": {"coordination": 4.0, "bond_A": 1.978, "bader_charge_e": 1.27}, "Ca": {"coordination": 4.1, "bond_A": 2.22, "bader_charge_e": 1.53}, "O": {"coordination": 3.7, "bond_A": 2.011, "bader_charge_e": -1.33}}}, "r²SCAN": {"a_A": 3.378, "c_A": 5.229}, "PBEsol": {"a_A": 3.365, "c_A": 5.236}, "LDA": {"a_A": 3.324, "c_A": 5.163}, "gap_eV": {"r²SCAN+rVV10": 1.88, "r²SCAN": 1.92, "PBEsol": 1.43, "LDA": 1.52, "HSE06": 3.15}}, "layered hexagonal (held flat)": {"r²SCAN+rVV10": {"a_A": 3.534, "c_A": 4.553, "c_over_a": 1.289, "mean_u": 0.5, "least_and_most_buckling_of_a_column_A": [0.0, 0.0], "volume_per_cation_site_A3": 24.62, "by_element": {"Zn": {"coordination": 4.2, "bond_A": 2.035, "bader_charge_e": 1.29}, "Ca": {"coordination": 4.9, "bond_A": 2.239, "bader_charge_e": 1.52}, "O": {"coordination": 4.2, "bond_A": 2.075, "bader_charge_e": -1.34}}}, "r²SCAN": {"a_A": 3.541, "c_A": 4.579}, "PBEsol": {"a_A": 3.533, "c_A": 4.57}, "LDA": {"a_A": 3.492, "c_A": 4.501}, "gap_eV": {"r²SCAN+rVV10": 1.84, "r²SCAN": 1.88, "PBEsol": 1.36, "LDA": 1.46, "HSE06": 3.06}, "last_filled_and_first_empty_levels'_shifts_from_the_wurtzite_phase_eV": {"HSE06": [0.11, 0.02]}}, "rock salt": {"search": "PET-MAD relaxed 51 starts, of which 51 kept this phase, and r²SCAN+rVV10 refined 3.", "r²SCAN+rVV10": {"a_A": 4.391, "volume_per_cation_site_A3": 21.17, "by_element": {"Zn": {"coordination": 5.7, "bond_A": 2.147, "bader_charge_e": 1.3}, "Ca": {"coordination": 5.9, "bond_A": 2.286, "bader_charge_e": 1.52}, "O": {"coordination": 5.7, "bond_A": 2.175, "bader_charge_e": -1.36}}}, "r²SCAN": {"a_A": 4.406}, "PBEsol": {"a_A": 4.396}, "LDA": {"a_A": 4.341}, "gap_eV": {"r²SCAN+rVV10": 2.26, "r²SCAN": 2.26, "PBEsol": 1.62, "LDA": 1.82, "HSE06": 3.4}, "last_filled_and_first_empty_levels'_shifts_from_the_wurtzite_phase_eV": {"HSE06": [0.12, 0.36]}}, "zinc blende": {"search": "PET-MAD relaxed 51 starts, of which 51 kept this phase, and r²SCAN+rVV10 refined 2.", "r²SCAN+rVV10": {"a_A": 4.683, "volume_per_cation_site_A3": 25.67, "by_element": {"Zn": {"coordination": 4.0, "bond_A": 1.978, "bader_charge_e": 1.26}, "Ca": {"coordination": 4.0, "bond_A": 2.206, "bader_charge_e": 1.53}, "O": {"coordination": 3.7, "bond_A": 2.01, "bader_charge_e": -1.33}}}, "r²SCAN": {"a_A": 4.698}, "PBEsol": {"a_A": 4.688}, "LDA": {"a_A": 4.628}, "gap_eV": {"r²SCAN+rVV10": 1.8, "r²SCAN": 1.84, "PBEsol": 1.35, "LDA": 1.43, "HSE06": 3.08}, "last_filled_and_first_empty_levels'_shifts_from_the_wurtzite_phase_eV": {"HSE06": [-0.02, -0.1]}}}, "r²SCAN+rVV10_structure_of_the_wurtzite_phase": {"cell_A": [[10.111, 0.0, 0.0], [0.0, 11.676, 0.0], [0.0, 0.0, 10.4]], "fractional_positions": {"Zn": "0.0019 0.0079 0.9982; 0.1646 0.2508 0.0015; 0.9991 0.1638 0.2514; 0.1621 0.4114 0.2411; 0.9889 0.0031 0.5015; 0.1463 0.2544 0.5020; 0.9914 0.1700 0.7529; 0.1598 0.4160 0.7557; 0.0016 0.4963 0.9956; 0.0023 0.6740 0.2555; 0.1507 0.9217 0.2604; 0.9912 0.4972 0.5050; 0.1514 0.7518 0.5102; 0.9838 0.6600 0.7401; 0.1581 0.9224 0.7438; 0.3265 0.1782 0.2715; 0.5102 0.4077 0.2685; 0.5121 0.2443 0.4989; 0.3340 0.4964 0.0108; 0.4959 0.7491 0.9943; 0.5118 0.9243 0.2613; 0.5109 0.7479 0.5063; 0.5048 0.9121 0.7434; 0.8370 0.2462 0.9991; 0.6737 0.1578 0.2633; 0.6778 0.9954 0.5110; 0.8334 0.2502 0.5066; 0.6770 0.1624 0.7472; 0.8416 0.4157 0.7588; 0.6662 0.5028 0.9955; 0.8357 0.7466 0.9987; 0.8398 0.9208 0.2529; 0.6834 0.5047 0.5087; 0.8317 0.7503 0.4985; 0.6804 0.6726 0.7584; 0.8471 0.9133 0.7455", "Ca": "0.1377 0.7549 0.9819; 0.3327 0.0002 0.0225; 0.5082 0.2625 0.0147; 0.3326 0.9924 0.4777; 0.3231 0.1615 0.7367; 0.5114 0.4177 0.7293; 0.3250 0.6749 0.2393; 0.3215 0.4923 0.4773; 0.3312 0.6694 0.7443; 0.6810 0.9897 0.9863; 0.8440 0.4121 0.2401; 0.6671 0.6728 0.2358", "O": "0.9985 0.0050 0.1902; 0.1631 0.2461 0.1958; 0.9919 0.1640 0.4423; 0.1331 0.4073 0.4284; 0.9975 0.0096 0.6910; 0.1404 0.2594 0.6907; 0.0012 0.1708 0.9443; 0.1683 0.4166 0.9504; 0.0217 0.5168 0.1841; 0.1477 0.7686 0.1938; 0.9950 0.6615 0.4468; 0.1378 0.9089 0.4476; 0.9996 0.4978 0.6948; 0.1401 0.7565 0.7041; 0.9696 0.6467 0.9277; 0.1579 0.9354 0.9311; 0.3303 0.0059 0.2437; 0.5032 0.2412 0.2298; 0.3262 0.1885 0.4643; 0.5234 0.4126 0.4622; 0.3336 0.9755 0.6910; 0.5167 0.2339 0.6884; 0.3272 0.1773 0.9509; 0.4985 0.4378 0.9411; 0.3393 0.4806 0.2135; 0.4956 0.7761 0.1824; 0.3295 0.6863 0.4643; 0.5273 0.9072 0.4481; 0.3150 0.4895 0.6879; 0.5227 0.7493 0.6950; 0.3315 0.6609 0.9695; 0.4961 0.9047 0.9313; 0.6726 0.9993 0.2018; 0.8322 0.2298 0.1894; 0.6754 0.1585 0.4536; 0.8325 0.4119 0.4531; 0.6769 0.9949 0.7048; 0.8330 0.2548 0.6970; 0.6802 0.1717 0.9356; 0.8329 0.4131 0.9556; 0.6532 0.4888 0.1856; 0.8513 0.7620 0.1878; 0.6706 0.6635 0.4490; 0.8344 0.9131 0.4435; 0.6970 0.5141 0.6993; 0.8339 0.7548 0.6876; 0.6667 0.6700 0.9551; 0.8651 0.9017 0.9343"}}, "run_times": ["one phase's search with PET-MAD, and its r²SCAN+rVV10 relaxations in our DFT code, 6 runs (96 atoms): 115 to 209 s each on 8 vCPUs (AMD EPYC, Intel Xeon).", "one route's r²SCAN+rVV10 relaxations and elastic bands in our DFT code, with starts and steps from PET-MAD (96 atoms): 1,130 s on 8 vCPUs (Intel Xeon).", "r²SCAN+rVV10 single points in our DFT code, with a search for lower electronic states and Bader charges (96 atoms): 873 s on 8 vCPUs (Intel Xeon).", "the phases, bands and saddle relaxed again in r²SCAN, in our DFT code, with steps from PET-MAD (96 atoms): 872 s on 8 vCPUs (Intel Xeon).", "r²SCAN single points in our DFT code, with a search for lower electronic states (96 atoms): 357 s on 8 vCPUs (Intel Xeon).", "the phases, bands and saddle relaxed again in PBEsol, in our DFT code, with steps from PET-MAD (96 atoms): 747 s on 8 vCPUs (Intel Xeon).", "PBEsol single points in our DFT code, with a search for lower electronic states (96 atoms): 195 s on 8 vCPUs (Intel Xeon).", "the phases, bands and saddle relaxed again in LDA, in our DFT code, with steps from PET-MAD (96 atoms): 1,547 s on 8 vCPUs (Intel Xeon).", "LDA single points in our DFT code, with a search for lower electronic states (96 atoms): 178 s on 8 vCPUs (Intel Xeon).", "HSE06 single points in our DFT code, with a search for lower electronic states (96 atoms): 1,004 s on 16 vCPUs (AMD EPYC)."]}